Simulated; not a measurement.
{"formula": "BiFeVO5", "space_group": "P-1", "property": "band gap and magnetic moments under pressure", "method": {"name": "r²SCAN+U (U = 2.5 eV on Fe and 1 eV on V), from cells of slightly less and more volume with the shape and atoms relaxed, at 0 K", "program": "dft", "known_error": "In our tests of r²SCAN on nine mostly stiff crystals without moments, the gap's dE/d ln V was on average 1.0 eV from the measured one and its dE/dP 7 meV per GPa, though a soft crystal's error per GPa can be many times that, and those tests say nothing of a magnet's slopes."}, "notes": ["The slopes leave out spin–orbit coupling, which can change them.", "The remaining notes are on the crystal's structure and ground state.", "In our tests on oxides, the gap in r²SCAN with a U missed measured ones by 0.5 eV on average, and was about as often too wide as too narrow.", "r²SCAN+U can choose the wrong magnetic order, or give one to a crystal that really has none."], "values": {"gap_slope_with_pressure_meV_per_GPa": -42.8, "gap_slope_with_log_volume_eV": 2.36, "least_direct_gap_slope_with_log_volume_eV": 1.65, "log_moment_slope_with_log_volume": 0.02, "hydrostatic_bulk_modulus_GPa": 55.2}, "structure": {"cell": {"a": 5.26, "b": 6.953, "c": 6.965, "alpha": 109.37, "beta": 108.09, "gamma": 96.9}, "sites": [["Bi", "2i", 0.0951, 0.2581, 0.0282], ["Fe", "2i", 0.3283, 0.8682, 0.733], ["V", "2i", 0.3423, 0.3152, 0.612], ["O", "2i", 0.0812, 0.2775, 0.3674], ["O", "2i", 0.2296, 0.1567, 0.7318], ["O", "2i", 0.2705, 0.0067, 0.0584], ["O", "2i", 0.3765, 0.7442, 0.4307], ["O", "2i", 0.4333, 0.578, 0.787]], "relaxed_in": "r²SCAN+U (U = 2.5 eV on Fe and 1 eV on V)", "starting_structure": "a calculated one from the Open Quantum Materials Database"}, "ground_state": {"method": "r²SCAN+U", "program": "dft", "energy_above_hull_meV_per_atom": 0, "band_gap_eV": 1.62, "band_gap_with_spin_orbit_eV": 1.56, "magnetic_order": "antiferromagnetic"}, "notes_on_the_results": {"notes": ["With 2% less and more volume (steps of 0.02 in ln V), and the shape and atoms relaxed, in the same magnetic order, the pressure changes by +1.16 and −1.05 GPa, which is a bulk modulus of 55.2 GPa. Each 1% of volume changes a by 0.29%, b by 0.34% and c by 0.34%, and the angles too.", "The r²SCAN+U gap changes by −47 meV when squeezed and by +48 meV when stretched, so dE/d ln V is 2.36 eV and dE/dP is −42.8 meV per GPa.", "The least direct gap changes by −32 meV when squeezed and by +34 meV when stretched, so its dE/d ln V is 1.65 eV and its dE/dP is −29.8 meV per GPa.", "The integral of the spin density's size, which is 0.50 μB per atom, changes by −0.04% when squeezed and by +0.04% when stretched, so d ln m/d ln V is 0.02."]}, "run_times": {"this_property": ["r²SCAN+U relaxation in a fixed cell, 11 runs (32 atoms, 120 k-points, spin-polarised): from 1.9 min (4 steps) to 6.4 min (6 steps) on 16 vCPUs (AMD EPYC), summing to 34 min.", "r²SCAN+U single point with band energies, 3 runs (32 atoms, 120 k-points, spin-polarised): from 78 s (bands at 54 k-points) to 87 s (bands at 78 k-points) on 16 vCPUs (AMD EPYC), summing to 4.2 min.", "Together these used 10 vCPU-hours."]}}